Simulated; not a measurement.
{"material": "amorphous SiO₂/largely crystalline HfO₂ with an oxide layer of 75% Ba and 25% Sc", "family": "dipole layers between amorphous silica and largely crystalline hafnia", "design": {"dopant": "Ba", "codopant": "Sc", "share": 25}, "added_cations_1e14_per_cm2": {"Ba": 5.44, "Sc": 1.81}, "method": "Learned potentials made this structure. NEP89 quenched the two films, and PET-MAD relaxed them, and then, with every mass set to 25 u, melted the middle of the stack at 5000 K, held it at 3200 K for 4.5 ps, cooled it to 1400 K in 9 ps and then to 100 K, and relaxed it. r²SCAN at 500 eV (PAW, Γ point, dipole correction) then relaxed it for up to 12 steps, towards 0.12 eV/Å. Atoms tagged 0 stayed where the potentials put them, and those tagged 2 moved as one body. The undoped stacks' and crystalline oxides' values were calculated beforehand in the DFT code, with the same PAW files. A threshold shift is the vacuum step of a blank, which is the same stack with a layer of HfO₂, less this stack's.", "check_against_measurements": "This method missed its check: for six elements, differences between mean shifts were 0.32 V off, where 0.25 was allowed and predicting no change gives 0.44. That supports a large change's direction, and not its size. The other quantities are unchecked. No measured shift was compared for Ba. Measured with Sc alone, in other stacks: −0.05 V for a whole film of its oxide, with fixed charge taken out (Adachi et al., ECS Transactions 11(4), 157, 2007).", "limits": "There is no silicon channel, gate metal or fixed charge, and the layer was put at the interface by hand. The potentials have no explicit long-range electrostatics. PET-MAD's energies favour large dipoles more than r²SCAN's do, so it probably exaggerates differences between layers. The slab's free faces can set its gap. The melt's height is fixed by an assumed volume for each oxide, which the added thickness mostly repeats.", "note": "This is one small glass. Its step scatters from glass to glass by 0.6 to 1.2 V, depending on the layer, so only the mean of many is a prediction. A state's shares are as the DFT code divides it among the atoms, and another division would give other shares.", "zero_of_the_shifts": "The blank only adds HfO₂ to HfO₂, which should shift nothing, yet its vacuum step lies 0.26 ± 0.05 V from that of the stack with no layer, for an unknown cause. So the zero of these shifts is unsure by about that much, and those from the blank were mostly more negative than the measured ones.", "threshold_shift_of_all_cells_V": {"mean": -1.13, "standard_error": 0.088, "cells": 126, "mean_from_the_stack_with_no_layer": -0.873}, "r2SCAN": {"vacuum_step_hafnia_less_silica_eV": 0.232, "slab_gap_eV": 3.911, "highest_filled_state_shares": {"O": 0.96, "Si": 0.0, "Hf": 0.04, "Ba": 0.0, "Sc": 0.0}, "lowest_empty_state_shares": {"O": 0.68, "Si": 0.23, "Hf": 0.03, "Ba": 0.06, "Sc": 0.0}, "threshold_shift_V": -1.781, "largest_force_left_eV_per_angstrom": 0.105, "dopants": {"Ba": {"effective_coordination_number": 5.17, "oxygen_bond_angstrom": 2.688, "share_of_its_oxygens_on_Si": 0.46, "share_of_its_oxygens_on_Hf": 0.64}, "Sc": {"effective_coordination_number": 4.88, "oxygen_bond_angstrom": 2.013, "share_of_its_oxygens_on_Si": 0.11, "share_of_its_oxygens_on_Hf": 0.89}}, "Si_O_Si_bridges": 44, "oxygens_on_one_Si": 8, "O_O_bonds": 0}, "structure_from_the_learned_potentials": {"cell_angstrom": [10.5, 10.5, 30.0], "elements": "O O Si O O O O O O O Si O O O Si Si O O Si Si O O Si Si O O Si O Si Si O Si Si Si Si Si O Si Si O Si O Si O O O O O Si O O O O O O Si O O O O O O O Si O O Si O O O O O Hf O O Hf O O O O O Hf Hf Hf O Hf O O O O Hf O O O Hf O O Hf Hf O O O O O O O Hf O O O Hf Hf Hf O O O O O O O O Hf O O O Hf Hf Hf O Hf O Hf O O Hf O O O O Hf Hf Hf O O O O Ba O O O O Ba Ba Sc Ba Ba O O Sc O Ba", "tags": "01011101001011010000100101111100011100000000010100001111011111011111100021121221221111222221221111221121121221112112212122112112122221121122122111111111111111111", "positions_angstrom": [[8.918, 8.432, 8.621], [3.047, 10.282, 12.654], [9.775, 1.052, 7.388], [8.028, 10.331, 10.351], [9.64, 8.327, 10.988], [5.838, 0.853, 11.566], [4.837, 8.443, 8.219], [10.264, 6.639, 12.91], [6.283, 1.078, 8.835], [0.777, 1.049, 6.8], [6.537, 8.035, 12.33], [5.702, 6.305, 5.791], [0.918, 0.199, 11.131], [4.775, 6.633, 10.179], [7.134, 6.383, 6.663], [2.199, 9.735, 11.402], [3.78, 4.45, 5.536], [2.109, 9.531, 5.675], [1.842, 8.138, 6.517], [5.511, 2.351, 8.19], [7.689, 8.291, 13.381], [2.535, 3.349, 7.49], [4.111, 5.93, 6.187], [8.893, 3.423, 10.652], [6.579, 3.515, 7.967], [1.521, 8.383, 12.029], [0.504, 1.398, 10.128], [3.298, 5.691, 12.059], [0.288, 7.424, 11.568], [8.36, 8.778, 10.106], [4.159, 5.885, 7.811], [8.142, 3.76, 7.689], [2.794, 3.078, 9.059], [8.709, 3.964, 15.726], [1.952, 5.173, 11.325], [10.061, 4.99, 12.956], [8.94, 2.442, 7.088], [2.239, 0.499, 6.373], [9.228, 8.556, 7.031], [8.087, 7.658, 6.261], [5.133, 6.892, 8.654], [8.111, 5.044, 6.664], [3.501, 2.99, 6.225], [4.367, 2.756, 9.258], [4.866, 2.257, 6.715], [10.336, 2.669, 10.845], [2.849, 6.98, 5.868], [5.456, 4.265, 11.446], [3.508, 9.333, 8.549], [3.264, 0.193, 7.655], [6.653, 6.576, 8.205], [2.259, 8.384, 8.086], [7.039, 8.057, 10.757], [0.98, 6.292, 10.643], [1.067, 4.46, 12.519], [4.225, 9.818, 13.711], [0.204, 7.961, 6.573], [2.393, 4.218, 10.116], [7.751, 2.33, 10.831], [5.788, 6.593, 12.556], [5.316, 9.036, 12.822], [7.127, 4.076, 15.521], [8.663, 4.085, 9.2], [6.882, 1.003, 10.402], [3.202, 9.59, 10.134], [8.964, 4.54, 11.844], [4.884, 5.707, 11.512], [1.938, 1.803, 9.524], [9.638, 4.635, 14.457], [9.102, 10.183, 6.778], [2.8, 1.732, 5.443], [9.939, 0.973, 9.007], [10.406, 8.038, 24.131], [5.089, 10.407, 20.929], [2.194, 9.558, 18.607], [6.906, 2.79, 24.133], [2.772, 2.385, 19.485], [1.659, 4.083, 24.505], [3.406, 1.315, 22.743], [1.689, 7.097, 16.857], [10.405, 9.289, 22.547], [3.406, 2.788, 24.131], [4.754, 9.152, 16.961], [1.305, 7.602, 18.626], [3.371, 3.084, 15.31], [8.676, 6.36, 18.373], [8.656, 1.644, 24.557], [3.406, 6.566, 22.745], [6.907, 6.565, 22.745], [8.655, 9.333, 24.505], [8.657, 5.452, 23.032], [8.442, 0.132, 20.934], [10.407, 6.567, 22.741], [1.655, 1.642, 24.555], [3.005, 1.26, 15.72], [5.117, 5.514, 20.885], [0.156, 5.781, 19.005], [10.453, 4.317, 20.43], [3.406, 8.039, 24.132], [5.156, 1.642, 24.557], [1.854, 0.09, 20.873], [2.987, 7.415, 19.914], [10.406, 1.316, 22.745], [10.004, 0.414, 18.157], [6.693, 5.543, 18.741], [5.157, 6.892, 24.557], [4.838, 6.576, 18.975], [6.905, 9.288, 22.549], [10.405, 4.04, 22.551], [7.301, 0.169, 18.604], [6.852, 9.558, 20.285], [1.417, 1.025, 19.075], [6.908, 8.038, 24.132], [1.575, 1.819, 17.146], [6.542, 9.385, 16.308], [5.152, 4.083, 24.506], [8.653, 4.085, 24.507], [1.747, 4.91, 20.935], [6.906, 1.316, 22.745], [5.363, 3.004, 20.127], [8.659, 6.892, 24.557], [5.156, 0.202, 23.032], [8.236, 7.324, 16.738], [0.07, 2.418, 19.853], [3.406, 4.039, 22.547], [3.571, 3.901, 20.383], [6.834, 4.302, 20.417], [1.655, 0.203, 23.03], [3.686, 4.968, 18.65], [5.156, 5.453, 23.033], [5.156, 9.333, 24.505], [8.655, 0.204, 23.032], [6.906, 4.038, 22.549], [4.207, 0.583, 17.164], [3.402, 9.352, 20.392], [1.654, 9.333, 24.503], [9.928, 8.195, 18.395], [8.686, 5.273, 20.851], [3.406, 9.287, 22.548], [10.406, 2.789, 24.133], [8.396, 9.263, 17.437], [1.655, 5.453, 23.033], [1.655, 6.892, 24.557], [7.942, 3.11, 19.292], [9.274, 9.908, 15.764], [3.715, 9.011, 15.037], [0.792, 8.413, 14.882], [4.723, 7.096, 17.061], [9.114, 2.387, 15.696], [1.344, 0.44, 14.938], [7.583, 7.994, 19.327], [7.432, 0.284, 14.042], [4.119, 2.523, 12.427], [8.794, 1.374, 19.461], [5.813, 2.659, 17.539], [1.798, 4.502, 16.806], [5.008, 8.774, 19.044], [9.222, 4.761, 17.046], [10.409, 1.019, 16.214], [4.7, 0.744, 14.324], [6.415, 6.494, 15.184]]}, "structure_after_r2SCAN": {"cell_angstrom": [10.5, 10.5, 30.0], "elements": "O O Si O O O O O O O Si O O O Si Si O O Si Si O O Si Si O O Si O Si Si O Si Si Si Si Si O Si Si O Si O Si O O O O O Si O O O O O O Si O O O O O O O Si O O Si O O O O O Hf O O Hf O O O O O Hf Hf Hf O Hf O O O O Hf O O O Hf O O Hf Hf O O O O O O O Hf O O O Hf Hf Hf O O O O O O O O Hf O O O Hf Hf Hf O Hf O Hf O O Hf O O O O Hf Hf Hf O O O O Ba O O O O Ba Ba Sc Ba Ba O O Sc O Ba", "tags": "01011101001011010000100101111100011100000000010100001111011111011111100021121221221111222221221111221121121221112112212122112112122221121122122111111111111111111", "positions_angstrom": [[8.918, 8.432, 8.621], [3.196, 10.292, 12.635], [9.775, 1.052, 7.388], [8.003, 10.306, 10.371], [9.76, 8.421, 10.954], [5.802, 0.87, 11.524], [4.837, 8.443, 8.219], [10.312, 6.673, 12.857], [6.283, 1.078, 8.835], [0.777, 1.049, 6.8], [6.627, 7.958, 12.295], [5.702, 6.305, 5.791], [0.984, 0.242, 11.171], [4.795, 6.659, 10.186], [7.134, 6.383, 6.663], [2.275, 9.778, 11.432], [3.78, 4.45, 5.536], [2.109, 9.531, 5.675], [1.842, 8.138, 6.517], [5.511, 2.351, 8.19], [7.778, 8.22, 13.342], [2.535, 3.349, 7.49], [4.111, 5.93, 6.187], [8.891, 3.422, 10.654], [6.579, 3.515, 7.967], [1.607, 8.418, 12.05], [0.51, 1.397, 10.137], [3.36, 5.663, 12.052], [0.372, 7.481, 11.553], [8.416, 8.774, 10.117], [4.159, 5.885, 7.811], [8.142, 3.76, 7.689], [2.794, 3.078, 9.059], [8.986, 3.866, 15.715], [2.005, 5.203, 11.296], [10.102, 5.029, 12.905], [8.94, 2.442, 7.088], [2.239, 0.499, 6.373], [9.228, 8.556, 7.031], [8.087, 7.658, 6.261], [5.133, 6.892, 8.654], [8.111, 5.044, 6.664], [3.501, 2.99, 6.225], [4.367, 2.756, 9.258], [4.866, 2.257, 6.715], [10.328, 2.656, 10.862], [2.849, 6.98, 5.868], [5.509, 4.255, 11.352], [3.508, 9.333, 8.549], [3.264, 0.193, 7.655], [6.653, 6.576, 8.205], [2.259, 8.384, 8.086], [7.166, 7.941, 10.736], [1.076, 6.361, 10.617], [1.095, 4.489, 12.462], [4.427, 9.787, 13.622], [0.204, 7.961, 6.573], [2.399, 4.241, 10.081], [7.764, 2.315, 10.827], [5.86, 6.533, 12.552], [5.425, 9.006, 12.638], [7.389, 3.883, 15.6], [8.663, 4.085, 9.2], [6.876, 1.001, 10.401], [3.213, 9.603, 10.121], [8.984, 4.568, 11.814], [4.942, 5.691, 11.49], [1.921, 1.814, 9.496], [9.689, 4.691, 14.399], [9.102, 10.183, 6.778], [2.8, 1.732, 5.443], [9.939, 0.973, 9.007], [10.805, 8.01, 24.059], [5.483, 10.346, 20.845], [2.54, 9.501, 18.547], [7.305, 2.762, 24.061], [3.059, 2.419, 19.371], [2.058, 4.055, 24.433], [3.805, 1.287, 22.672], [2.146, 6.987, 16.848], [10.803, 9.261, 22.475], [3.805, 2.76, 24.059], [5.102, 9.055, 16.89], [1.695, 7.528, 18.589], [3.644, 2.99, 15.233], [9.059, 6.288, 18.318], [9.055, 1.616, 24.485], [3.805, 6.538, 22.673], [7.306, 6.537, 22.673], [9.053, 9.305, 24.433], [9.055, 5.424, 22.96], [8.828, 0.097, 20.853], [10.806, 6.539, 22.669], [2.054, 1.614, 24.483], [3.321, 1.165, 15.697], [5.508, 5.494, 20.807], [0.54, 5.713, 18.936], [10.853, 4.262, 20.381], [3.805, 8.011, 24.06], [5.554, 1.614, 24.485], [2.264, 0.084, 20.803], [3.383, 7.372, 19.853], [10.804, 1.288, 22.673], [10.355, 0.332, 18.079], [7.079, 5.496, 18.68], [5.556, 6.864, 24.485], [5.236, 6.518, 18.904], [7.304, 9.26, 22.477], [10.804, 4.012, 22.479], [7.662, 0.086, 18.531], [7.251, 9.498, 20.233], [1.753, 0.972, 19.023], [7.306, 8.009, 24.06], [1.903, 1.723, 17.084], [6.879, 9.326, 16.235], [5.551, 4.055, 24.434], [9.051, 4.057, 24.435], [2.133, 4.902, 20.866], [7.305, 1.288, 22.673], [5.698, 2.962, 20.152], [9.057, 6.864, 24.485], [5.555, 0.174, 22.96], [8.577, 7.24, 16.682], [0.389, 2.377, 19.762], [3.805, 4.011, 22.475], [3.928, 3.875, 20.325], [7.206, 4.248, 20.352], [2.054, 0.175, 22.958], [4.094, 4.904, 18.571], [5.555, 5.425, 22.961], [5.554, 9.305, 24.433], [9.053, 0.176, 22.96], [7.304, 4.01, 22.477], [4.547, 0.489, 17.11], [3.789, 9.312, 20.324], [2.053, 9.305, 24.431], [10.335, 8.114, 18.233], [9.076, 5.195, 20.756], [3.805, 9.259, 22.476], [10.805, 2.761, 24.061], [8.747, 9.181, 17.374], [2.054, 5.425, 22.961], [2.054, 6.864, 24.485], [8.206, 3.016, 19.189], [9.592, 9.822, 15.676], [4.007, 8.951, 14.963], [1.138, 8.263, 14.934], [5.131, 7.019, 16.975], [9.527, 2.343, 15.557], [1.694, 0.29, 14.914], [8.011, 7.944, 19.273], [7.688, 0.208, 14.05], [4.208, 2.551, 12.5], [9.128, 1.32, 19.356], [6.084, 2.57, 17.568], [2.12, 4.384, 16.854], [5.399, 8.698, 18.959], [9.566, 4.663, 17.002], [10.746, 0.92, 16.135], [4.966, 0.682, 14.244], [6.798, 6.35, 15.142]]}, "run_times": ["melt and quench of 2 cells with the learned potential PET-MAD, 64 runs (161 atoms): 2,143 to 4,355 s each on 4 vCPUs (AMD EPYC, Intel Xeon).", "r²SCAN relaxation, 127 runs (161 atoms): 105 to 1,159 s each on 16 vCPUs (AMD EPYC, Intel Xeon).", "HSE06 single point, 4 runs (161 atoms): 403 to 1,160 s each on 16 vCPUs (AMD EPYC, Intel Xeon)."]}